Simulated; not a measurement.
{"formula": "RbAuTe", "space_group": "Pmma", "property": "electric field gradients and quadrupole couplings", "method": {"name": "r²SCAN+rVV10", "program": "dft", "known_error": "These runs use's own PAW data, which differ from the ground state's."}, "notes": ["The gradients are for atoms at rest. Vzz is the tensor's principal value of largest size. A coupling is the size of eQVzz/h, for the isotope's tabulated quadrupole moment Q (Stone, IAEA, INDC(NDS)-0833, 2021).", "Spin–orbit coupling is left out, which can move the gradients at and beside Au and Te. In our tests it moved some heavy elements' by next to nothing, and Bi's in Bi₂Se₃ by over half.", "The remaining notes are on the crystal's structure and ground state.", "Without spin–orbit coupling, a narrow gap in r²SCAN+rVV10 of a compound of Sb, Te, Hg or Tl can be too wide as well as too narrow.", "With spin–orbit coupling a gap in r²SCAN+rVV10 is usually too narrow, so it needn't be nearer the real one than the gap without."], "structure": {"cell": {"a": 5.821, "b": 5.03, "c": 7.258}, "sites": [["Rb", "2e", 0.25, 0, 0.2913], ["Au", "2b", 0, 0.5, 0], ["Te", "2f", 0.25, 0.5, 0.6991]], "relaxed_in": "r²SCAN+rVV10", "starting_structure": "a measured one from the Crystallography Open Database"}, "values": {"sites": {"Rb": {"Vzz_1e21_V_per_m2": 2.64, "asymmetry": 0.64, "isotope": "87Rb", "quadrupole_coupling_size_MHz": 8.53, "highest_NQR_line_MHz": 4.55}, "Au": {"Vzz_1e21_V_per_m2": -41.8, "asymmetry": 0.47, "Vzz_axis": "towards a neighbouring Te", "isotope": "197Au", "quadrupole_coupling_size_MHz": 553, "highest_NQR_line_MHz": 287}, "Te": {"Vzz_1e21_V_per_m2": -36.3, "asymmetry": 0.59}}}, "ground_state": {"method": "r²SCAN+rVV10", "program": "dft", "energy_above_hull_meV_per_atom": 0, "magnetic_order": "none"}, "notes_on_the_results": {"notes": ["By Löwdin's projections in the DFT code, Au's d orbitals hold 9.78 electrons, and dxy + dx²−y² − (dxz + dyz)/2 − dz² is +0.15, with z along the axis of Vzz. These counts move charge from anions to cations, so they compare only between sites with like neighbours, and to about 0.03 electron. A positive imbalance makes Vzz more positive, but uneven p orbitals, which aren't counted, often outweigh it.", "The gradient at Au is less sure than the known error says. Those of linear gold(I) were 11 to 38% too small, and those of square-planar gold(III) up to 1.9 mm/s off, most of all where the measured one is near zero."]}, "run_times": {"this_property": ["r²SCAN+rVV10 single point with electric field gradients (6 atoms, 180 k-points): 15 s on 4 vCPUs (Intel Xeon).", "r²SCAN+rVV10 single point (6 atoms, 180 k-points): 13 s on 4 vCPUs (AMD EPYC).", "Together these used 1.9 vCPU-minutes."]}}